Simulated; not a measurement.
{"formula": "Hg2TeBr3", "space_group": "P2_1/c", "property": "effective masses", "method": {"name": "r²SCAN+rVV10 without spin–orbit coupling or phonons, as the bare bands' conductivity masses, averaged over each edge's carriers at 300 K", "program": "The DFT code and BoltzTraP2 26.3.1", "known_error": "In our tests against HSE06 with spin–orbit coupling, r²SCAN's mean masses were 8% off for the electrons of 12 semiconductors and 13% off for the holes of nine, which were mostly too light."}, "notes": ["A carrier's mass is the harmonic mean over directions.", "The distance to the next band is the least at one k-point, among the states within 0.1 eV of the edge.", "Spin–orbit coupling on its heavy atoms can change the masses markedly.", "Coordinates of k are in the reciprocal axes of the conventional cell.", "The remaining notes are on the crystal's structure and ground state.", "The gap of a halide in r²SCAN+rVV10 is typically 25 to 35% too narrow, by our tests."], "caution": "The crystal's structure or ground state is in some doubt; see the notes after the results.", "structure": {"cell": {"a": 7.517, "b": 10.004, "c": 11.576, "beta": 122.09}, "sites": [["Hg", "4e", -0.0381, 0.1884, 0.0274], ["Hg", "4e", 0.4683, 0.065, 0.6542], ["Te", "4e", 0.0891, 0.0632, 0.6273], ["Br", "4e", 0.2356, 0.7438, 0.7632], ["Br", "4e", 0.2656, 0.021, 0.0142], ["Br", "4e", 0.3488, 0.1539, 0.3675]], "relaxed_in": "r²SCAN+rVV10", "starting_structure": "a calculated one from the Materials Project"}, "values": {"electron_mass_mₑ": 0.8, "electron_masses_by_direction_mₑ": {"at 16° from the normal to the ab plane": 0.57, "along b": 0.94, "at 16° from a": 1.1}, "electron_mass_within_layers_mₑ": 0.75, "electron_density_of_states_mass_mₑ": 1.9, "effective_density_of_conduction_states_at_300_K_per_cm3": 6.4e+19, "conduction_bottom_at": "near k = (0.02, 0.19, −0.3)", "distance_to_the_next_conduction_band_eV": 0.0, "hole_mass_mₑ": 2.1, "hole_masses_by_direction_mₑ": {"at 15° from c": 1.1, "at 15° from the normal to the bc plane": 2.6, "along b": 5.1}, "hole_mass_within_layers_mₑ": 2.8, "hole_density_of_states_mass_mₑ": 4.4, "effective_density_of_valence_states_at_300_K_per_cm3": 2.3e+20, "valence_top_at": "zone-boundary point k = (0.5, 0, 0)", "distance_to_the_next_valence_band_eV": 0.0}, "ground_state": {"method": "r²SCAN+rVV10", "program": "dft", "energy_above_hull_meV_per_atom": 0, "magnetic_order": "none"}, "notes_on_the_results": {"notes": ["The remaining notes are on the crystal's structure and ground state.", "The crystal's relaxation moved far from the starting structure."]}, "run_times": {"this_property": ["r²SCAN+rVV10 single point with band energies, 6 runs (24 atoms, 12 k-points): from 14 s (bands at 28 k-points) to 1.7 min (bands at 320 k-points) on 16 vCPUs (AMD EPYC), summing to 6.1 min.", "r²SCAN+rVV10 single point with band energies (24 atoms, 12 k-points, bands at 1 k-point): 18 s on 4 vCPUs (AMD EPYC).", "BoltzTraP2, band interpolation and Boltzmann transport (24 atoms, 10 bands, 687 irreducible k-points): 12 s on 4 vCPUs (AMD EPYC).", "Together these used 1.7 vCPU-hours."]}}